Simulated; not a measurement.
{"material": "amorphous Ti₀.₉Zr₀.₁O₂ on GaN", "family": "amorphous insulators on GaN and silicon carbide", "design": {"channel": "GaN", "host": "Ti", "guest": "Zr", "share": 0.1, "nitrogen": 0}, "what": "one periodic stack of amorphous Ti₀.₉Zr₀.₁O₂ and GaN(0001), with two interfaces", "formula": "Ga120Ti33Zr4H18N120O83", "method": "Quenched from the melt with the learned potential PET-MAD, and partly relaxed in r²SCAN with the channel's inner planes held. The barriers use this stack's line-up, HSE06 edges for the channel, and dielectric-dependent PBE0 edges for the vibrating glass. The channel is two mirrored halves, whose backs are capped with hydrogen and face each other across a gap.", "check_against_measurements": {"summary": "Barriers for holes were compared with 18 photoemission values from three groups, mostly of simple oxides on GaN. A change of insulator within one group's values was 0.63 eV off, against 1.03 eV for predicting no change, but among the metal oxides alone it was hardly better than predicting no change. Barriers for electrons failed the same check (1.6 eV off, no better than no change), and oxynitrides, the interface's own dipole and the other properties are unchecked.", "properties": {"barrier for holes": {"bar": "missed, with an error in a change of 0.63 eV, where 0.5 was allowed and predicting no change gives 1.03", "least_change_taken_as_resolved": "0.65 eV"}}, "failed": {"barrier for electrons": "an error in a change of 1.63 eV, against a bar of 0.50 and 1.60 for predicting no change"}}, "known_limit": "Against 12 measured cases on GaN and SiC, ten of this method's conduction edges were within about 0.8 eV, as often high as low. MgO's was about 3 eV too low, and that of an oxide of Al and Ti 1.5 eV too high. So a change in the barrier for electrons between insulators was no better than predicting none.", "caveats": ["By our own rule, a cell is partly crystallised if its cations' strongest Bragg peak is over half a perfect crystal's. Glassy ones have 0.15 to 0.4 of it, and some lie between.", "The hybrid's gaps of these glasses can miss those of real films by about 2 eV either way. Silica's is 9.9 eV against a measured 8.9 (Afanas'ev and Stesmans, 2000), and MgO's barriers on GaN are 2.3 eV for holes and 0.1 for electrons, against a measured 1.2 and 2.8 (Supardan and colleagues, 2019)."], "against_photoemission": "This very pair wasn't compared. In the check's TiO₂ on GaN, the insulator's conduction edge over the channel's valence edge is 0.53 eV above one group's measured value, and the barrier for holes is 0.34 eV above one group's measured value. This design may miss by another amount.", "quench_ps": 13.8, "partly_crystallised": false, "strongest_bragg_peak_of_the_cations": 0.398, "barriers_ev": {"electrons": 0.898, "holes": 0.784}, "r2scan_gap_at_one_k_point_ev": 2.375, "largest_force_left_ev_angstrom": 0.113, "structure_from_learned_potential": {"lattice_angstrom": [[9.567, 5.524, 0.0], [-9.567, 5.524, 0.0], [0.0, 0.0, 46.305]], "sites_fractional": [["Ga", 1.0, 0.4992, 0.6061], ["Ga", 0.172, 0.8358, 0.6054], ["Ga", 0.0022, 0.9973, 0.606], ["Ga", 0.1724, 0.3378, 0.607], ["Ga", 0.3333, 0.6712, 0.604], ["Ga", 0.3329, 0.1631, 0.6078], ["Ga", 0.5001, 0.5027, 0.602], ["Ga", 0.6725, 0.8389, 0.6069], ["Ga", 0.5059, 0.0106, 0.6059], ["Ga", 0.6648, 0.34, 0.605], ["Ga", 0.8322, 0.6687, 0.6046], ["Ga", 0.836, 0.1696, 0.6053], ["N", 0.1645, 0.6659, 0.5916], ["N", 0.3366, 0.0023, 0.5914], ["N", 0.1685, 0.1677, 0.5938], ["N", 0.3333, 0.5043, 0.5906], ["N", 0.5042, 0.8401, 0.5935], ["N", 0.4941, 0.3309, 0.5913], ["N", 0.668, 0.6726, 0.5908], ["N", 0.8385, 0.0035, 0.5919], ["N", 0.6735, 0.1765, 0.5912], ["N", 0.8347, 0.5024, 0.5922], ["N", 0.0031, 0.8316, 0.5915], ["N", 0.0048, 0.3353, 0.5925], ["Ga", 0.1659, 0.6665, 0.5497], ["Ga", 0.3339, 0.0006, 0.5498], ["Ga", 0.1674, 0.167, 0.5508], ["Ga", 0.3324, 0.5, 0.5492], ["Ga", 0.5012, 0.8347, 0.5504], ["Ga", 0.4986, 0.3318, 0.5495], ["Ga", 0.6673, 0.6683, 0.5493], ["Ga", 0.8343, 0.0004, 0.55], ["Ga", 0.6678, 0.168, 0.5496], ["Ga", 0.8337, 0.5002, 0.5499], ["Ga", 0.0007, 0.8331, 0.5497], ["Ga", 0.001, 0.3336, 0.5502], ["N", 0.0, 0.5, 0.536], ["N", 0.1667, 0.8333, 0.536], ["N", 0.0, 0.0, 0.536], ["N", 0.1667, 0.3333, 0.536], ["N", 0.3333, 0.6667, 0.536], ["N", 0.3333, 0.1667, 0.536], ["N", 0.5, 0.5, 0.536], ["N", 0.6667, 0.8333, 0.536], ["N", 0.5, 0.0, 0.536], ["N", 0.6667, 0.3333, 0.536], ["N", 0.8333, 0.6667, 0.536], ["N", 0.8333, 0.1667, 0.536], ["Ga", 0.0, 0.5, 0.4938], ["Ga", 0.1667, 0.8333, 0.4938], ["Ga", 0.0, 0.0, 0.4938], ["Ga", 0.1667, 0.3333, 0.4938], ["Ga", 0.3333, 0.6667, 0.4938], ["Ga", 0.3333, 0.1667, 0.4938], ["Ga", 0.5, 0.5, 0.4938], ["Ga", 0.6667, 0.8333, 0.4938], ["Ga", 0.5, 0.0, 0.4938], ["Ga", 0.6667, 0.3333, 0.4938], ["Ga", 0.8333, 0.6667, 0.4938], ["Ga", 0.8333, 0.1667, 0.4938], ["N", 0.1667, 0.6667, 0.4799], ["N", 0.3333, 1.0, 0.4799], ["N", 0.1667, 0.1667, 0.4799], ["N", 0.3333, 0.5, 0.4799], ["N", 0.5, 0.8333, 0.4799], ["N", 0.5, 0.3333, 0.4799], ["N", 0.6667, 0.6667, 0.4799], ["N", 0.8333, 1.0, 0.4799], ["N", 0.6667, 0.1667, 0.4799], ["N", 0.8333, 0.5, 0.4799], ["N", 0.0, 0.8333, 0.4799], ["N", 1.0, 0.3333, 0.4799], ["Ga", 0.1667, 0.6667, 0.4377], ["Ga", 0.3333, 1.0, 0.4377], ["Ga", 0.1667, 0.1667, 0.4377], ["Ga", 0.3333, 0.5, 0.4377], ["Ga", 0.5, 0.8333, 0.4377], ["Ga", 0.5, 0.3333, 0.4377], ["Ga", 0.6667, 0.6667, 0.4377], ["Ga", 0.8333, 1.0, 0.4377], ["Ga", 0.6667, 0.1667, 0.4377], ["Ga", 0.8333, 0.5, 0.4377], ["Ga", 0.0, 0.8333, 0.4377], ["Ga", 1.0, 0.3333, 0.4377], ["N", 0.0, 0.5, 0.4238], ["N", 0.1667, 0.8333, 0.4238], ["N", 0.0, 0.0, 0.4238], ["N", 0.1667, 0.3333, 0.4238], ["N", 0.3333, 0.6667, 0.4238], ["N", 0.3333, 0.1667, 0.4238], ["N", 0.5, 0.5, 0.4238], ["N", 0.6667, 0.8333, 0.4238], ["N", 0.5, 0.0, 0.4238], ["N", 0.6667, 0.3333, 0.4238], ["N", 0.8333, 0.6667, 0.4238], ["N", 0.8333, 0.1667, 0.4238], ["Ga", 0.0, 0.5, 0.3816], ["Ga", 0.1667, 0.8333, 0.3816], ["Ga", 0.0, 0.0, 0.3816], ["Ga", 0.1667, 0.3333, 0.3816], ["Ga", 0.3333, 0.6667, 0.3816], ["Ga", 0.3333, 0.1667, 0.3816], ["Ga", 0.5, 0.5, 0.3816], ["Ga", 0.6667, 0.8333, 0.3816], ["Ga", 0.5, 0.0, 0.3816], ["Ga", 0.6667, 0.3333, 0.3816], ["Ga", 0.8333, 0.6667, 0.3816], ["Ga", 0.8333, 0.1667, 0.3816], ["N", 0.1667, 0.6667, 0.3678], ["N", 0.3333, 1.0, 0.3678], ["N", 0.1667, 0.1667, 0.3678], ["N", 0.3333, 0.5, 0.3678], ["N", 0.5, 0.8333, 0.3678], ["N", 0.5, 0.3333, 0.3678], ["N", 0.6667, 0.6667, 0.3678], ["N", 0.8333, 1.0, 0.3678], ["N", 0.6667, 0.1667, 0.3678], ["N", 0.8333, 0.5, 0.3678], ["N", 0.0, 0.8333, 0.3678], ["N", 1.0, 0.3333, 0.3678], ["H", 0.3333, 1.0, 0.3457], ["H", 0.1667, 0.1667, 0.3457], ["H", 0.3333, 0.5, 0.3457], ["H", 0.5, 0.8333, 0.3457], ["H", 0.6667, 0.6667, 0.3457], ["H", 0.6667, 0.1667, 0.3457], ["H", 0.8333, 0.5, 0.3457], ["H", 0.0, 0.8333, 0.3457], ["H", 1.0, 0.3333, 0.3457], ["Ga", 0.9996, 0.4985, 0.002], ["Ga", 0.1571, 0.8253, 0.9988], ["Ga", 0.995, 0.9921, 0.9986], ["Ga", 0.1619, 0.3326, 0.9995], ["Ga", 0.3317, 0.6687, 0.9994], ["Ga", 0.33, 0.1644, 0.0064], ["Ga", 0.4973, 0.5025, 0.9983], ["Ga", 0.6645, 0.8328, 0.002], ["Ga", 0.4994, 0.9969, 0.0001], ["Ga", 0.6659, 0.3314, 0.9999], ["Ga", 0.829, 0.6603, 0.9997], ["Ga", 0.8323, 0.1656, 0.0017], ["N", 0.1662, 0.6664, 0.0147], ["N", 0.3287, 0.9953, 0.0125], ["N", 0.1624, 0.1636, 0.0132], ["N", 0.3302, 0.4996, 0.0128], ["N", 0.497, 0.832, 0.0149], ["N", 0.4978, 0.3339, 0.0127], ["N", 0.6643, 0.6639, 0.0142], ["N", 0.8334, 0.9993, 0.014], ["N", 0.663, 0.1647, 0.0144], ["N", 0.8302, 0.4955, 0.0144], ["N", 0.9946, 0.8274, 0.0144], ["N", 0.9974, 0.3307, 0.0153], ["Ga", 0.1671, 0.6669, 0.0562], ["Ga", 0.3325, 0.9972, 0.0562], ["Ga", 0.1641, 0.1661, 0.0563], ["Ga", 0.3332, 0.5005, 0.0553], ["Ga", 0.4994, 0.8327, 0.0564], ["Ga", 0.5016, 0.3355, 0.0563], ["Ga", 0.6669, 0.6663, 0.056], ["Ga", 0.8337, 0.9999, 0.0561], ["Ga", 0.6665, 0.1666, 0.0562], ["Ga", 0.8334, 0.5001, 0.0562], ["Ga", 0.9992, 0.8322, 0.0558], ["Ga", 0.9998, 0.3332, 0.0566], ["N", 0.0, 0.5, 0.0699], ["N", 0.1667, 0.8333, 0.0699], ["N", 0.0, 0.0, 0.0699], ["N", 0.1667, 0.3333, 0.0699], ["N", 0.3333, 0.6667, 0.0699], ["N", 0.3333, 0.1667, 0.0699], ["N", 0.5, 0.5, 0.0699], ["N", 0.6667, 0.8333, 0.0699], ["N", 0.5, 0.0, 0.0699], ["N", 0.6667, 0.3333, 0.0699], ["N", 0.8333, 0.6667, 0.0699], ["N", 0.8333, 0.1667, 0.0699], ["Ga", 0.0, 0.5, 0.1122], ["Ga", 0.1667, 0.8333, 0.1122], ["Ga", 0.0, 0.0, 0.1122], ["Ga", 0.1667, 0.3333, 0.1122], ["Ga", 0.3333, 0.6667, 0.1122], ["Ga", 0.3333, 0.1667, 0.1122], ["Ga", 0.5, 0.5, 0.1122], ["Ga", 0.6667, 0.8333, 0.1122], ["Ga", 0.5, 0.0, 0.1122], ["Ga", 0.6667, 0.3333, 0.1122], ["Ga", 0.8333, 0.6667, 0.1122], ["Ga", 0.8333, 0.1667, 0.1122], ["N", 0.1667, 0.6667, 0.126], ["N", 0.3333, 1.0, 0.126], ["N", 0.1667, 0.1667, 0.126], ["N", 0.3333, 0.5, 0.126], ["N", 0.5, 0.8333, 0.126], ["N", 0.5, 0.3333, 0.126], ["N", 0.6667, 0.6667, 0.126], ["N", 0.8333, 1.0, 0.126], ["N", 0.6667, 0.1667, 0.126], ["N", 0.8333, 0.5, 0.126], ["N", 0.0, 0.8333, 0.126], ["N", 1.0, 0.3333, 0.126], ["Ga", 0.1667, 0.6667, 0.1683], ["Ga", 0.3333, 1.0, 0.1683], ["Ga", 0.1667, 0.1667, 0.1683], ["Ga", 0.3333, 0.5, 0.1683], ["Ga", 0.5, 0.8333, 0.1683], ["Ga", 0.5, 0.3333, 0.1683], ["Ga", 0.6667, 0.6667, 0.1683], ["Ga", 0.8333, 1.0, 0.1683], ["Ga", 0.6667, 0.1667, 0.1683], ["Ga", 0.8333, 0.5, 0.1683], ["Ga", 0.0, 0.8333, 0.1683], ["Ga", 1.0, 0.3333, 0.1683], ["N", 0.0, 0.5, 0.1821], ["N", 0.1667, 0.8333, 0.1821], ["N", 0.0, 0.0, 0.1821], ["N", 0.1667, 0.3333, 0.1821], ["N", 0.3333, 0.6667, 0.1821], ["N", 0.3333, 0.1667, 0.1821], ["N", 0.5, 0.5, 0.1821], ["N", 0.6667, 0.8333, 0.1821], ["N", 0.5, 0.0, 0.1821], ["N", 0.6667, 0.3333, 0.1821], ["N", 0.8333, 0.6667, 0.1821], ["N", 0.8333, 0.1667, 0.1821], ["Ga", 0.0, 0.5, 0.2244], ["Ga", 0.1667, 0.8333, 0.2244], ["Ga", 0.0, 0.0, 0.2244], ["Ga", 0.1667, 0.3333, 0.2244], ["Ga", 0.3333, 0.6667, 0.2244], ["Ga", 0.3333, 0.1667, 0.2244], ["Ga", 0.5, 0.5, 0.2244], ["Ga", 0.6667, 0.8333, 0.2244], ["Ga", 0.5, 0.0, 0.2244], ["Ga", 0.6667, 0.3333, 0.2244], ["Ga", 0.8333, 0.6667, 0.2244], ["Ga", 0.8333, 0.1667, 0.2244], ["N", 0.1667, 0.6667, 0.2382], ["N", 0.3333, 1.0, 0.2382], ["N", 0.1667, 0.1667, 0.2382], ["N", 0.3333, 0.5, 0.2382], ["N", 0.5, 0.8333, 0.2382], ["N", 0.5, 0.3333, 0.2382], ["N", 0.6667, 0.6667, 0.2382], ["N", 0.8333, 1.0, 0.2382], ["N", 0.6667, 0.1667, 0.2382], ["N", 0.8333, 0.5, 0.2382], ["N", 0.0, 0.8333, 0.2382], ["N", 1.0, 0.3333, 0.2382], ["H", 0.3333, 1.0, 0.2602], ["H", 0.1667, 0.1667, 0.2602], ["H", 0.3333, 0.5, 0.2602], ["H", 0.5, 0.8333, 0.2602], ["H", 0.6667, 0.6667, 0.2602], ["H", 0.6667, 0.1667, 0.2602], ["H", 0.8333, 0.5, 0.2602], ["H", 0.0, 0.8333, 0.2602], ["H", 1.0, 0.3333, 0.2602], ["O", 0.5985, 0.0317, 0.9114], ["Ti", 0.6213, 0.5155, 0.6683], ["Ti", 0.4247, 0.3971, 0.8036], ["Zr", 0.2622, 0.1647, 0.8498], ["Ti", 0.2483, 0.9775, 0.6746], ["O", 0.249, 0.5482, 0.6939], ["O", 0.4378, 0.4686, 0.7404], ["O", 0.2497, 0.9481, 0.7713], ["O", 0.6952, 0.1665, 0.8518], ["O", 0.1927, 0.9551, 0.8452], ["O", 0.4631, 0.779, 0.7329], ["Ti", 0.7971, 0.6417, 0.7347], ["O", 0.0331, 0.1022, 0.845], ["O", 0.6905, 0.7211, 0.7417], ["Ti", 0.5164, 0.6504, 0.7272], ["Ti", 0.0065, 0.1054, 0.8866], ["Ti", 0.3646, 0.306, 0.7209], ["O", 0.5004, 0.53, 0.6412], ["O", 0.9543, 0.3203, 0.7494], ["Zr", 0.9812, 0.8213, 0.9323], ["O", 0.0861, 0.7061, 0.8596], ["O", 0.4693, 0.2079, 0.8591], ["O", 0.6624, 0.3182, 0.9598], ["O", 0.9669, 0.6223, 0.919], ["O", 0.9785, 0.7679, 0.7427], ["Ti", 0.5435, 0.2035, 0.667], ["O", 0.178, 0.0804, 0.6976], ["O", 0.332, 0.7071, 0.9601], ["O", 0.2162, 0.2053, 0.8049], ["O", 0.4228, 0.0741, 0.694], ["O", 0.8198, 0.3319, 0.9204], ["Zr", 0.7426, 0.797, 0.878], ["O", 0.8818, 0.9443, 0.6938], ["Ti", 0.7515, 0.4944, 0.7978], ["O", 0.0063, 0.9131, 0.8001], ["O", 0.314, 0.6577, 0.6444], ["O", 0.6284, 0.9824, 0.6937], ["O", 0.3313, 0.4879, 0.7931], ["O", 0.7107, 0.8829, 0.6459], ["O", 0.8719, 0.7796, 0.8505], ["Ti", 0.0195, 0.3448, 0.9375], ["O", 0.5482, 0.7544, 0.9121], ["Zr", 0.1565, 0.6615, 0.6743], ["Ti", 0.7868, 0.4796, 0.9305], ["Ti", 0.222, 0.5606, 0.7906], ["O", 0.4758, 0.2491, 0.7994], ["O", 0.6026, 0.5989, 0.8667], ["O", 0.6431, 0.8231, 0.9627], ["O", 0.4044, 0.3817, 0.8425], ["Ti", 0.5769, 0.4297, 0.8673], ["O", 0.1256, 0.792, 0.9601], ["O", 0.132, 0.3181, 0.961], ["O", 0.7981, 0.6664, 0.6439], ["Ti", 0.6344, 0.0125, 0.8726], ["O", 0.0048, 0.4851, 0.7006], ["O", 0.016, 0.4971, 0.9627], ["O", 0.5185, 0.6072, 0.689], ["Ti", 0.899, 0.3299, 0.6743], ["O", 0.2144, 0.3685, 0.6461], ["O", 0.9804, 0.2192, 0.909], ["O", 0.896, 0.1362, 0.7962], ["O", 0.763, 0.7088, 0.915], ["Ti", 0.7784, 0.0171, 0.6728], ["O", 0.768, 0.6176, 0.6953], ["Ti", 0.1424, 0.6471, 0.9362], ["Ti", 0.1037, 0.4267, 0.7255], ["O", 0.1844, 0.3031, 0.7197], ["O", 0.0504, 0.4352, 0.8045], ["O", 0.9965, 0.4898, 0.6464], ["O", 0.3811, 0.2009, 0.7464], ["O", 0.748, 0.3146, 0.7975], ["O", 0.1576, 0.9049, 0.9056], ["O", 0.2896, 0.828, 0.6975], ["Ti", 0.4536, 0.8747, 0.8268], ["O", 0.9416, 0.2038, 0.6949], ["O", 0.0519, 0.7933, 0.6829], ["O", 0.5034, 0.0401, 0.8068], ["O", 0.9223, 0.6371, 0.8061], ["O", 0.5023, 0.5217, 0.9589], ["O", 0.8034, 0.6294, 0.9603], ["Ti", 0.6889, 0.1766, 0.9411], ["O", 0.689, 0.4203, 0.8392], ["O", 0.3096, 0.7282, 0.8092], ["O", 0.6042, 0.5303, 0.799], ["O", 0.6533, 0.433, 0.9036], ["Ti", 0.0286, 0.0938, 0.8066], ["O", 0.6318, 0.3769, 0.6434], ["Ti", 0.3433, 0.528, 0.663], ["O", 0.2159, 0.8376, 0.644], ["Ti", 0.5907, 0.2197, 0.8302], ["O", 0.9455, 0.9322, 0.8995], ["O", 0.2003, 0.1859, 0.8873], ["O", 0.7273, 0.281, 0.6834], ["Ti", 0.2273, 0.8542, 0.8777], ["O", 0.0393, 0.0536, 0.7498], ["Ti", 0.9112, 0.8136, 0.6696], ["Ti", 0.619, 0.6795, 0.9402], ["O", 0.518, 0.0496, 0.7465], ["O", 0.5202, 0.0063, 0.9605], ["O", 0.0099, 0.9518, 0.6441], ["Ti", 0.0435, 0.1102, 0.7121], ["O", 0.7925, 0.0055, 0.877], ["O", 0.5947, 0.8622, 0.8435], ["O", 0.4186, 0.9248, 0.8618], ["O", 0.3092, 0.7921, 0.9116], ["Ti", 0.426, 0.0947, 0.7725], ["Ti", 0.0127, 0.7799, 0.8336], ["Ti", 0.0766, 0.9195, 0.7638], ["O", 0.5498, 0.083, 0.6427], ["Ti", 0.4641, 0.8431, 0.9335], ["O", 0.1964, 0.5612, 0.7514], ["Ti", 0.8999, 0.2963, 0.7867], ["Ti", 0.4718, 0.9321, 0.7155], ["O", 0.3373, 0.1273, 0.6475], ["O", 0.9895, 0.956, 0.9607], ["O", 0.4945, 0.3522, 0.6896], ["O", 0.7534, 0.4964, 0.7573], ["O", 0.8286, 0.1785, 0.9616], ["O", 0.139, 0.5047, 0.9173], ["O", 0.8458, 0.1761, 0.6454]]}, "structure_after_r2scan": {"lattice_angstrom": [[9.567, 5.524, 0.0], [-9.567, 5.524, 0.0], [0.0, 0.0, 46.305]], "sites_fractional": [["Ga", 0.0001, 0.4985, 0.6058], ["Ga", 0.1722, 0.8355, 0.6049], ["Ga", 0.0017, 0.9962, 0.6059], ["Ga", 0.1725, 0.3364, 0.6073], ["Ga", 0.3336, 0.6702, 0.6051], ["Ga", 0.3336, 0.1627, 0.6082], ["Ga", 0.5008, 0.5039, 0.6044], ["Ga", 0.6701, 0.8367, 0.6064], ["Ga", 0.5059, 0.0094, 0.6062], ["Ga", 0.6663, 0.3395, 0.6047], ["Ga", 0.834, 0.6684, 0.6048], ["Ga", 0.8369, 0.1689, 0.6065], ["N", 0.1657, 0.6652, 0.5917], ["N", 0.3377, 0.0027, 0.5914], ["N", 0.1688, 0.1668, 0.5938], ["N", 0.3349, 0.5037, 0.5915], ["N", 0.503, 0.8388, 0.5933], ["N", 0.4951, 0.333, 0.5922], ["N", 0.6677, 0.6705, 0.5915], ["N", 0.8372, 0.0025, 0.5923], ["N", 0.6746, 0.1757, 0.5917], ["N", 0.8356, 0.5023, 0.5919], ["N", 0.0032, 0.8312, 0.5913], ["N", 0.0048, 0.3338, 0.5928], ["Ga", 0.1662, 0.6664, 0.5498], ["Ga", 0.3342, 0.0009, 0.5498], ["Ga", 0.1675, 0.1669, 0.5508], ["Ga", 0.3331, 0.5002, 0.5497], ["Ga", 0.5006, 0.8344, 0.5504], ["Ga", 0.4984, 0.3325, 0.55], ["Ga", 0.6668, 0.6675, 0.5496], ["Ga", 0.8341, 0.0006, 0.5502], ["Ga", 0.6681, 0.1679, 0.5498], ["Ga", 0.8339, 0.5004, 0.5498], ["Ga", 0.0005, 0.8329, 0.5496], ["Ga", 0.0008, 0.3332, 0.5504], ["N", 0.0, 0.5, 0.536], ["N", 0.1667, 0.8333, 0.536], ["N", 0.0, 0.0, 0.536], ["N", 0.1667, 0.3333, 0.536], ["N", 0.3333, 0.6667, 0.536], ["N", 0.3333, 0.1667, 0.536], ["N", 0.5, 0.5, 0.536], ["N", 0.6667, 0.8333, 0.536], ["N", 0.5, 0.0, 0.536], ["N", 0.6667, 0.3333, 0.536], ["N", 0.8333, 0.6667, 0.536], ["N", 0.8333, 0.1667, 0.536], ["Ga", 0.0, 0.5, 0.4938], ["Ga", 0.1667, 0.8333, 0.4938], ["Ga", 0.0, 0.0, 0.4938], ["Ga", 0.1667, 0.3333, 0.4938], ["Ga", 0.3333, 0.6667, 0.4938], ["Ga", 0.3333, 0.1667, 0.4938], ["Ga", 0.5, 0.5, 0.4938], ["Ga", 0.6667, 0.8333, 0.4938], ["Ga", 0.5, 0.0, 0.4938], ["Ga", 0.6667, 0.3333, 0.4938], ["Ga", 0.8333, 0.6667, 0.4938], ["Ga", 0.8333, 0.1667, 0.4938], ["N", 0.1667, 0.6667, 0.4799], ["N", 0.3333, 1.0, 0.4799], ["N", 0.1667, 0.1667, 0.4799], ["N", 0.3333, 0.5, 0.4799], ["N", 0.5, 0.8333, 0.4799], ["N", 0.5, 0.3333, 0.4799], ["N", 0.6667, 0.6667, 0.4799], ["N", 0.8333, 1.0, 0.4799], ["N", 0.6667, 0.1667, 0.4799], ["N", 0.8333, 0.5, 0.4799], ["N", 0.0, 0.8333, 0.4799], ["N", 1.0, 0.3333, 0.4799], ["Ga", 0.1667, 0.6667, 0.4377], ["Ga", 0.3333, 1.0, 0.4377], ["Ga", 0.1667, 0.1667, 0.4377], ["Ga", 0.3333, 0.5, 0.4377], ["Ga", 0.5, 0.8333, 0.4377], ["Ga", 0.5, 0.3333, 0.4377], ["Ga", 0.6667, 0.6667, 0.4377], ["Ga", 0.8333, 1.0, 0.4377], ["Ga", 0.6667, 0.1667, 0.4377], ["Ga", 0.8333, 0.5, 0.4377], ["Ga", 0.0, 0.8333, 0.4377], ["Ga", 1.0, 0.3333, 0.4377], ["N", 0.0, 0.5, 0.4238], ["N", 0.1667, 0.8333, 0.4238], ["N", 0.0, 0.0, 0.4238], ["N", 0.1667, 0.3333, 0.4238], ["N", 0.3333, 0.6667, 0.4238], ["N", 0.3333, 0.1667, 0.4238], ["N", 0.5, 0.5, 0.4238], ["N", 0.6667, 0.8333, 0.4238], ["N", 0.5, 0.0, 0.4238], ["N", 0.6667, 0.3333, 0.4238], ["N", 0.8333, 0.6667, 0.4238], ["N", 0.8333, 0.1667, 0.4238], ["Ga", 0.0, 0.5, 0.3816], ["Ga", 0.1667, 0.8333, 0.3816], ["Ga", 0.0, 0.0, 0.3816], ["Ga", 0.1667, 0.3333, 0.3816], ["Ga", 0.3333, 0.6667, 0.3816], ["Ga", 0.3333, 0.1667, 0.3816], ["Ga", 0.5, 0.5, 0.3816], ["Ga", 0.6667, 0.8333, 0.3816], ["Ga", 0.5, 0.0, 0.3816], ["Ga", 0.6667, 0.3333, 0.3816], ["Ga", 0.8333, 0.6667, 0.3816], ["Ga", 0.8333, 0.1667, 0.3816], ["N", 0.1667, 0.6667, 0.3678], ["N", 0.3333, 1.0, 0.3678], ["N", 0.1667, 0.1667, 0.3678], ["N", 0.3333, 0.5, 0.3678], ["N", 0.5, 0.8333, 0.3678], ["N", 0.5, 0.3333, 0.3678], ["N", 0.6667, 0.6667, 0.3678], ["N", 0.8333, 1.0, 0.3678], ["N", 0.6667, 0.1667, 0.3678], ["N", 0.8333, 0.5, 0.3678], ["N", 0.0, 0.8333, 0.3678], ["N", 1.0, 0.3333, 0.3678], ["H", 0.3333, 1.0, 0.3457], ["H", 0.1667, 0.1667, 0.3457], ["H", 0.3333, 0.5, 0.3457], ["H", 0.5, 0.8333, 0.3457], ["H", 0.6667, 0.6667, 0.3457], ["H", 0.6667, 0.1667, 0.3457], ["H", 0.8333, 0.5, 0.3457], ["H", 0.0, 0.8333, 0.3457], ["H", 1.0, 0.3333, 0.3457], ["Ga", 0.9998, 0.4982, 0.0013], ["Ga", 0.1577, 0.8253, 0.9985], ["Ga", 0.9959, 0.9927, 0.9991], ["Ga", 0.1624, 0.3326, 0.9992], ["Ga", 0.3327, 0.6702, 0.9987], ["Ga", 0.331, 0.1648, 0.0059], ["Ga", 0.4985, 0.5033, 0.9983], ["Ga", 0.6659, 0.8325, 0.0019], ["Ga", 0.501, 0.9978, 0.9994], ["Ga", 0.6666, 0.3312, 0.9993], ["Ga", 0.8305, 0.6599, 0.9994], ["Ga", 0.8327, 0.1659, 0.001], ["N", 0.1666, 0.6661, 0.0143], ["N", 0.3299, 0.9957, 0.0123], ["N", 0.1635, 0.1644, 0.0132], ["N", 0.3307, 0.5006, 0.0125], ["N", 0.4984, 0.8328, 0.0145], ["N", 0.499, 0.3343, 0.0126], ["N", 0.6659, 0.6642, 0.0142], ["N", 0.834, 0.0002, 0.0139], ["N", 0.664, 0.1651, 0.0141], ["N", 0.8308, 0.4948, 0.0142], ["N", 0.9957, 0.8273, 0.0144], ["N", 0.9978, 0.331, 0.015], ["Ga", 0.1671, 0.6667, 0.0558], ["Ga", 0.3327, 0.9972, 0.0559], ["Ga", 0.1643, 0.1664, 0.0562], ["Ga", 0.333, 0.5008, 0.0551], ["Ga", 0.4993, 0.8328, 0.0561], ["Ga", 0.5019, 0.3356, 0.056], ["Ga", 0.6672, 0.6663, 0.0558], ["Ga", 0.8336, 0.0002, 0.0559], ["Ga", 0.6666, 0.1666, 0.0559], ["Ga", 0.8334, 0.4998, 0.0559], ["Ga", 0.9992, 0.832, 0.0558], ["Ga", 0.9996, 0.3333, 0.0563], ["N", 0.0, 0.5, 0.0699], ["N", 0.1667, 0.8333, 0.0699], ["N", 0.0, 0.0, 0.0699], ["N", 0.1667, 0.3333, 0.0699], ["N", 0.3333, 0.6667, 0.0699], ["N", 0.3333, 0.1667, 0.0699], ["N", 0.5, 0.5, 0.0699], ["N", 0.6667, 0.8333, 0.0699], ["N", 0.5, 0.0, 0.0699], ["N", 0.6667, 0.3333, 0.0699], ["N", 0.8333, 0.6667, 0.0699], ["N", 0.8333, 0.1667, 0.0699], ["Ga", 0.0, 0.5, 0.1122], ["Ga", 0.1667, 0.8333, 0.1122], ["Ga", 0.0, 0.0, 0.1122], ["Ga", 0.1667, 0.3333, 0.1122], ["Ga", 0.3333, 0.6667, 0.1122], ["Ga", 0.3333, 0.1667, 0.1122], ["Ga", 0.5, 0.5, 0.1122], ["Ga", 0.6667, 0.8333, 0.1122], ["Ga", 0.5, 0.0, 0.1122], ["Ga", 0.6667, 0.3333, 0.1122], ["Ga", 0.8333, 0.6667, 0.1122], ["Ga", 0.8333, 0.1667, 0.1122], ["N", 0.1667, 0.6667, 0.126], ["N", 0.3333, 1.0, 0.126], ["N", 0.1667, 0.1667, 0.126], ["N", 0.3333, 0.5, 0.126], ["N", 0.5, 0.8333, 0.126], ["N", 0.5, 0.3333, 0.126], ["N", 0.6667, 0.6667, 0.126], ["N", 0.8333, 1.0, 0.126], ["N", 0.6667, 0.1667, 0.126], ["N", 0.8333, 0.5, 0.126], ["N", 0.0, 0.8333, 0.126], ["N", 1.0, 0.3333, 0.126], ["Ga", 0.1667, 0.6667, 0.1683], ["Ga", 0.3333, 1.0, 0.1683], ["Ga", 0.1667, 0.1667, 0.1683], ["Ga", 0.3333, 0.5, 0.1683], ["Ga", 0.5, 0.8333, 0.1683], ["Ga", 0.5, 0.3333, 0.1683], ["Ga", 0.6667, 0.6667, 0.1683], ["Ga", 0.8333, 1.0, 0.1683], ["Ga", 0.6667, 0.1667, 0.1683], ["Ga", 0.8333, 0.5, 0.1683], ["Ga", 0.0, 0.8333, 0.1683], ["Ga", 1.0, 0.3333, 0.1683], ["N", 0.0, 0.5, 0.1821], ["N", 0.1667, 0.8333, 0.1821], ["N", 0.0, 0.0, 0.1821], ["N", 0.1667, 0.3333, 0.1821], ["N", 0.3333, 0.6667, 0.1821], ["N", 0.3333, 0.1667, 0.1821], ["N", 0.5, 0.5, 0.1821], ["N", 0.6667, 0.8333, 0.1821], ["N", 0.5, 0.0, 0.1821], ["N", 0.6667, 0.3333, 0.1821], ["N", 0.8333, 0.6667, 0.1821], ["N", 0.8333, 0.1667, 0.1821], ["Ga", 0.0, 0.5, 0.2244], ["Ga", 0.1667, 0.8333, 0.2244], ["Ga", 0.0, 0.0, 0.2244], ["Ga", 0.1667, 0.3333, 0.2244], ["Ga", 0.3333, 0.6667, 0.2244], ["Ga", 0.3333, 0.1667, 0.2244], ["Ga", 0.5, 0.5, 0.2244], ["Ga", 0.6667, 0.8333, 0.2244], ["Ga", 0.5, 0.0, 0.2244], ["Ga", 0.6667, 0.3333, 0.2244], ["Ga", 0.8333, 0.6667, 0.2244], ["Ga", 0.8333, 0.1667, 0.2244], ["N", 0.1667, 0.6667, 0.2382], ["N", 0.3333, 1.0, 0.2382], ["N", 0.1667, 0.1667, 0.2382], ["N", 0.3333, 0.5, 0.2382], ["N", 0.5, 0.8333, 0.2382], ["N", 0.5, 0.3333, 0.2382], ["N", 0.6667, 0.6667, 0.2382], ["N", 0.8333, 1.0, 0.2382], ["N", 0.6667, 0.1667, 0.2382], ["N", 0.8333, 0.5, 0.2382], ["N", 0.0, 0.8333, 0.2382], ["N", 1.0, 0.3333, 0.2382], ["H", 0.3333, 1.0, 0.2602], ["H", 0.1667, 0.1667, 0.2602], ["H", 0.3333, 0.5, 0.2602], ["H", 0.5, 0.8333, 0.2602], ["H", 0.6667, 0.6667, 0.2602], ["H", 0.6667, 0.1667, 0.2602], ["H", 0.8333, 0.5, 0.2602], ["H", 0.0, 0.8333, 0.2602], ["H", 1.0, 0.3333, 0.2602], ["O", 0.5977, 0.0338, 0.9097], ["Ti", 0.6292, 0.5093, 0.6678], ["Ti", 0.4467, 0.4318, 0.8001], ["Zr", 0.2655, 0.1861, 0.8466], ["Ti", 0.2467, 0.9745, 0.6745], ["O", 0.2302, 0.5479, 0.6927], ["O", 0.4375, 0.4555, 0.7538], ["O", 0.2473, 0.961, 0.7696], ["O", 0.6936, 0.1745, 0.8503], ["O", 0.1964, 0.971, 0.8444], ["O", 0.4466, 0.785, 0.7349], ["Ti", 0.7724, 0.6572, 0.7357], ["O", 0.0318, 0.1104, 0.843], ["O", 0.6497, 0.7156, 0.7442], ["Ti", 0.4642, 0.6301, 0.7357], ["Ti", 0.0082, 0.1135, 0.8849], ["Ti", 0.3909, 0.3419, 0.7222], ["O", 0.5041, 0.534, 0.6449], ["O", 0.9651, 0.3515, 0.7503], ["Zr", 0.9844, 0.828, 0.9324], ["O", 0.0908, 0.7222, 0.859], ["O", 0.4715, 0.2199, 0.8568], ["O", 0.6643, 0.3188, 0.9591], ["O", 0.9713, 0.6287, 0.9179], ["O", 0.9552, 0.7842, 0.7419], ["Ti", 0.5465, 0.1993, 0.6675], ["O", 0.1583, 0.0542, 0.6961], ["O", 0.3346, 0.712, 0.9595], ["O", 0.2176, 0.2242, 0.8029], ["O", 0.4214, 0.0752, 0.694], ["O", 0.8221, 0.3357, 0.9197], ["Zr", 0.7523, 0.8016, 0.8781], ["O", 0.8795, 0.9613, 0.6923], ["Ti", 0.7613, 0.5123, 0.7973], ["O", 0.0095, 0.929, 0.7985], ["O", 0.3163, 0.6547, 0.6451], ["O", 0.6196, 0.977, 0.6946], ["O", 0.366, 0.5459, 0.8003], ["O", 0.6927, 0.8648, 0.6461], ["O", 0.8786, 0.7878, 0.8494], ["Ti", 0.0192, 0.3457, 0.9371], ["O", 0.5405, 0.7565, 0.912], ["Zr", 0.1478, 0.6624, 0.6738], ["Ti", 0.7899, 0.4839, 0.9303], ["Ti", 0.2323, 0.5745, 0.7893], ["O", 0.4918, 0.278, 0.7955], ["O", 0.603, 0.608, 0.8678], ["O", 0.6509, 0.8252, 0.9626], ["O", 0.4144, 0.3954, 0.8399], ["Ti", 0.5794, 0.4383, 0.8665], ["O", 0.1267, 0.793, 0.9598], ["O", 0.1297, 0.3173, 0.9609], ["O", 0.8039, 0.661, 0.6443], ["Ti", 0.6291, 0.0154, 0.8692], ["O", 0.9957, 0.4908, 0.7011], ["O", 0.0122, 0.4967, 0.9619], ["O", 0.4581, 0.5491, 0.7003], ["Ti", 0.9014, 0.337, 0.6752], ["O", 0.2124, 0.3635, 0.6466], ["O", 0.9728, 0.2181, 0.9081], ["O", 0.8952, 0.1487, 0.7942], ["O", 0.7665, 0.7195, 0.9163], ["Ti", 0.7595, 0.0043, 0.6711], ["O", 0.7512, 0.6402, 0.6955], ["Ti", 0.1411, 0.6494, 0.9351], ["Ti", 0.1011, 0.4193, 0.7228], ["O", 0.2055, 0.3089, 0.7164], ["O", 0.0676, 0.4439, 0.8053], ["O", 0.9948, 0.4878, 0.646], ["O", 0.3761, 0.2011, 0.7418], ["O", 0.7595, 0.3338, 0.7977], ["O", 0.1625, 0.9208, 0.9064], ["O", 0.2826, 0.8307, 0.6971], ["Ti", 0.435, 0.8873, 0.8241], ["O", 0.9724, 0.243, 0.6979], ["O", 0.0407, 0.782, 0.6824], ["O", 0.4934, 0.0578, 0.8062], ["O", 0.9346, 0.6518, 0.8043], ["O", 0.5046, 0.525, 0.9591], ["O", 0.8131, 0.6276, 0.9603], ["Ti", 0.6906, 0.1781, 0.9394], ["O", 0.6956, 0.435, 0.8389], ["O", 0.2898, 0.7482, 0.8038], ["O", 0.6259, 0.5639, 0.801], ["O", 0.6564, 0.4406, 0.9033], ["Ti", 0.0307, 0.1095, 0.8046], ["O", 0.6409, 0.3752, 0.6434], ["Ti", 0.3341, 0.519, 0.6652], ["O", 0.212, 0.8369, 0.6436], ["Ti", 0.5952, 0.2351, 0.8281], ["O", 0.9501, 0.9432, 0.8993], ["O", 0.2013, 0.2016, 0.8846], ["O", 0.7255, 0.2712, 0.6845], ["Ti", 0.2287, 0.8716, 0.8775], ["O", 0.0427, 0.0731, 0.7486], ["Ti", 0.9067, 0.8134, 0.6701], ["Ti", 0.6124, 0.6824, 0.9392], ["O", 0.5194, 0.06, 0.7465], ["O", 0.5228, 0.0097, 0.9599], ["O", 0.0021, 0.9478, 0.6437], ["Ti", 0.0518, 0.1189, 0.7104], ["O", 0.7834, 0.9989, 0.8741], ["O", 0.5826, 0.8813, 0.8368], ["O", 0.4151, 0.9331, 0.8615], ["O", 0.3031, 0.7961, 0.9111], ["Ti", 0.4246, 0.1117, 0.7703], ["Ti", 0.0221, 0.7957, 0.8321], ["Ti", 0.0748, 0.9339, 0.762], ["O", 0.551, 0.0747, 0.6433], ["Ti", 0.4605, 0.8491, 0.9321], ["O", 0.2415, 0.5401, 0.7494], ["Ti", 0.9109, 0.3156, 0.7874], ["Ti", 0.4657, 0.9373, 0.7163], ["O", 0.3417, 0.1308, 0.6477], ["O", 0.9915, 0.9584, 0.9612], ["O", 0.5192, 0.3559, 0.6908], ["O", 0.7474, 0.5127, 0.7567], ["O", 0.8283, 0.18, 0.961], ["O", 0.1408, 0.505, 0.9173], ["O", 0.8486, 0.1698, 0.647]]}, "definitions": "The barrier for holes is the channel's valence edge less the insulator's, and that for electrons is the insulator's conduction edge less the channel's. By our own rule, the glass's valence edge passes over one filled level for every 20 anions, which in oxides usually puts it 0.2 to 0.7 eV under the highest, and with nitrogen can put it further. Its conduction edge passes over up to as many empty levels that are spread over fewer than ten atoms.", "run_times": ["r²SCAN and HSE06 on the channel's crystal (4 atoms): 11 s on 16 vCPUs (Intel Xeon).", "melt, quench and vibrations of the glass with PET-MAD, 6 runs (102 atoms): 1,871 to 3,181 s each on 4 vCPUs (AMD EPYC).", "r²SCAN relaxation of the glass in the DFT code, 6 runs (102 atoms): 281 to 571 s each on 16 vCPUs (AMD EPYC, Intel Xeon).", "levels of the glass in the DFT code, once with HSE06 and twice with dielectric-dependent PBE0, 6 runs (102 atoms): 290 to 470 s each on 16 vCPUs (AMD EPYC, Intel Xeon).", "melt and quench of the insulator on the channel with PET-MAD, 10 runs (288 atoms): 805 to 1,889 s each on 16 vCPUs (AMD EPYC, Intel Xeon).", "r²SCAN relaxation of the stack in the DFT code, 10 runs (378 atoms): 375 to 656 s each on 16 vCPUs (AMD EPYC, Intel Xeon)."]}